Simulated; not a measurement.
{"formula": "HgFe2Br8", "space_group": "C2/m", "property": "refractive index and optical absorption", "method": {"name": "r²SCAN+U+rVV10 by independent particles, moved to HSE06's gap, without excitons, local fields, phonons or spin–orbit coupling", "program": "dft", "known_error": "We have no test on magnets, and in our tests on 54 other crystals with direct gaps over 1.2 eV, it missed the refractive index measured below the gap by 3% on average."}, "notes": ["In a magnet one shift for all transitions is crude, and those within an ion's own shell, which colour many such crystals, are missing. Local fields would lower the index and the absorption most for light polarised perpendicular to its chains. If p, d or f levels of Hg form a band edge, spin–orbit coupling mixes them, which can brighten a weak or forbidden transition, though not one that parity forbids, and can shrink the spread between polarisations.", "Spin–orbit coupling, which is left out, narrows the band gap by an estimated 0.05 eV, and may move the onsets by as much.", "The onsets share the error of HSE06's gap. In our tests on 44 magnetic insulators of 3d metals, HSE06 missed the measured gap, mostly an edge of absorption, by 0.7 eV on average, and was usually too wide.", "The remaining notes are on the crystal's structure and ground state.", "In our tests on five chlorides and bromides, the gap in r²SCAN with a U was up to 1.5 eV too narrow.", "r²SCAN+U+rVV10 can choose the wrong magnetic order, or give one to a crystal that really has none."], "caution": "The crystal's structure or ground state is in some doubt; see the notes after the results.", "values": {"refractive_index_at_long_wavelengths": 2.1, "electronic_permittivity": 4.41, "refractive_index_at_589_nm": 2.31, "refractive_index_at_589_nm_by_polarisation": {"along b": 2.16, "at 15° from c": 2.36, "at 18° from a": 2.41}, "birefringence_at_long_wavelengths": 0.154, "birefringence_at_589_nm": 0.248, "abbe_number": null, "onset_of_direct_absorption_at_1_per_μm_eV": 2.57, "onset_above_band_gap_eV": 0.2, "onset_of_direct_absorption_at_10_per_μm_eV": 2.82, "direct_absorption_at_589_nm_per_μm": 0, "efficiency_of_an_ideal_solar_cell_0.5_μm_thick_by_direct_absorption_percent": 10.3}, "structure": {"cell": {"a": 13.667, "b": 7.838, "c": 6.429, "beta": 93.15}, "sites": [["Hg", "2a", 0, 0, 0], ["Fe", "4i", 0.1771, 0, 0.6254], ["Br", "4i", 0.1781, 0, 0.2577], ["Br", "4i", 0.338, 0, 0.7494], ["Br", "8j", 0.088, 0.2401, 0.7477]], "relaxed_in": "r²SCAN+U+rVV10 (U = 2.5 eV on Fe)", "starting_structure": "a calculated one from the Open Quantum Materials Database"}, "ground_state": {"method": "r²SCAN+U+rVV10", "program": "dft", "energy_above_hull_meV_per_atom": 58, "magnetic_order": "antiferromagnetic"}, "notes_on_the_results": {"notes": ["Every transition is moved up by 0.63 eV, which makes the least direct gap 2.50 eV, as in HSE06. The band gap in HSE06 is 2.37 eV, and without phonons nothing is absorbed between the two.", "The transition across r²SCAN+U+rVV10's least direct gap is weak: its Kane energy 2|p|²/m is 0.02 eV, as a mean over polarisations. The first transition at that point whose mean Kane energy is 1 eV or more lies 1.93 eV higher.", "Some polarisation reaches 1 per μm at 2.56 eV, and at 2.65 eV all of them do, a spread of 0.09 eV. The first polarisation lies along b and the last at 25° from a, 90° apart.", "Up to 9 eV, the mean ε₂, smoothed by 0.1 eV, has peaks of 5.6 at 3.0 eV, 3.1 at 4.5 eV and 2.8 at 6.1 eV.", "The mean index rises by 0.3549 from 656 to 486 nm, for an Abbe number of 3.7, which doesn't count, since the crystal absorbs at or near those wavelengths.", "Sunlight (AM1.5G) offers 7.9 mA/cm² above the band gap of 2.37 eV, of which a film 500 nm thick on a mirror, with no reflection at its front, absorbs 5.4 by direct transitions. With only the radiative loss of a perfect absorber with that gap, a film's efficiency would be 10.3%.", "The remaining notes are on the crystal's structure and ground state.", "The crystal's relaxation moved far from the starting structure."]}, "run_times": {"this_property": ["HSE06 single point with band energies (22 atoms, 18 k-points, bands at 7 k-points, spin-polarised): 42 s on 32 vCPUs (Intel Xeon).", "r²SCAN+U+rVV10 single point with independent-particle optics (22 atoms, 60 k-points, 30-point k-mesh for the optics, 248 bands, k·p interpolation between the k-points, spin-polarised): 3.0 min on 16 vCPUs (Intel Xeon).", "r²SCAN+U+rVV10 single point with independent-particle optics (22 atoms, 60 k-points, 1 k-point for the optics, 62 empty bands, spin-polarised): 76 s on 16 vCPUs (Intel Xeon).", "Together these used 90 vCPU-minutes."]}}